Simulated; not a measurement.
{"formula": "Ti4ON3", "space_group": "Pm-3m", "property": "Bader charges", "method": {"name": "r²SCAN, with Bader's analysis of the density", "program": "our DFT code", "known_error": "In our tests on over 100 crystals, our DFT code's and VASP's mean charges of an element differed by 0.01 e in the median, and by about 0.3 e at most, in perchlorates, where our DFT code's match a calculation with all the electrons."}, "notes": ["Sites are numbered by element in the order of the structure's list, and are given only where an element's atoms differ by 0.05 e or more.", "A Bader charge is not an oxidation state: in a salt it's usually smaller, and in an alloy it also counts how the atoms share the space.", "Our own script averages the atoms' charges, and gives any maximum of the density on a bond between two like atoms of a non-metal or metalloid to those atoms.", "Electrons between the atoms, as in an electride, count as an atom's unless the density has a maximum there."], "structure": {"cell": {"a": 4.238}, "sites": [["Ti", "1a", 0, 0, 0], ["Ti", "3c", 0, 0.5, 0.5], ["O", "1b", 0.5, 0.5, 0.5], ["N", "3d", 0.5, 0, 0]], "relaxed_in": "r²SCAN", "starting_structure": "an ordered model of a disordered alloy, made by putting other elements into a structure from the Materials Project or the Crystallography Open Database and relaxing it with the learned potential PET-OMat"}, "values": {"mean_charges_e": {"Ti": 1.78, "O": -1.49, "N": -1.88}, "charges_of_unlike_sites_e": {"Ti1": 1.83, "Ti2": 1.76}, "mean_basin_volumes_Å3": {"Ti": 7.9, "O": 10.0, "N": 11.5}}, "ground_state": {"method": "r²SCAN", "program": "our DFT code", "energy_above_hull_meV_per_atom": 59, "magnetic_order": "none"}, "run_times": {"this_property": ["Our DFT code, r²SCAN single point with Bader charges (8 atoms, 1,372 k-points): 9 s on 4 vCPUs (AMD EPYC)."]}}